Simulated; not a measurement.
{"formula": "Sc7Ni2S2", "space_group": "Imm2", "property": "Bader charges", "method": {"name": "r²SCAN, with Bader's analysis of the density", "program": "our DFT code", "known_error": "In our tests on over 100 crystals, our DFT code's and VASP's mean charges of an element differed by 0.01 e in the median, and by about 0.3 e at most, in perchlorates, where our DFT code's match a calculation with all the electrons."}, "notes": ["Sites are numbered by element in the order of the structure's list, and are given only where an element's atoms differ by 0.05 e or more.", "A Bader charge is not an oxidation state: in a salt it's usually smaller, and in an alloy it also counts how the atoms share the space.", "Our own script averages the atoms' charges, and gives any maximum of the density on a bond between two like atoms of a non-metal or metalloid to those atoms.", "Electrons between the atoms, as in an electride, count as an atom's unless the density has a maximum there."], "caution": "The crystal's structure or ground state is in some doubt; see the notes after the results.", "structure": {"cell": {"a": 3.526, "b": 13.664, "c": 8.539}, "sites": [["Sc", "2a", 0, 0, 0], ["Sc", "4d", 0, 0.1203, 0.4007], ["Sc", "4d", 0, 0.3163, 0.6117], ["Sc", "4d", 0, 0.3662, 0.2486], ["Ni", "4d", 0, 0.2381, 0.9162], ["S", "2a", 0, 0, 0.6489], ["S", "2b", 0, 0.5, 0.7451]], "relaxed_in": "r²SCAN", "starting_structure": "a calculated one, made by putting other elements into a structure from the Materials Project or the Crystallography Open Database and relaxing it with the learned potential PET-OMat"}, "values": {"mean_charges_e": {"Sc": 1.28, "Ni": -2.79, "S": -1.7}, "charges_of_unlike_sites_e": {"Sc1": 0.94, "Sc2": 1.41, "Sc3": 1.25, "Sc4": 1.35, "S1": -1.65, "S2": -1.74}, "mean_basin_volumes_Å3": {"Sc": 13.4, "Ni": 30.2, "S": 25.6}}, "ground_state": {"method": "r²SCAN", "program": "our DFT code", "energy_above_hull_meV_per_atom": 1, "magnetic_order": "ferromagnetic", "kind_of_order_is_decided_in_this_method": false}, "notes_on_the_results": {"notes": ["The remaining notes are on the crystal's structure and ground state.", "The magnetic order is undecided, since the lowest states are too close to rank with confidence. DFT often gives a metal weak moments that the real one lacks, so this one's may not be real."]}, "run_times": {"this_property": ["Our DFT code, r²SCAN single point with Bader charges (11 atoms, 432 k-points, spin-polarised): 75 s on 16 vCPUs (AMD EPYC)."]}}